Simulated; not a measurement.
{"formula": "KCrF3", "space_group": "C2/m", "property": "electric field gradients and quadrupole couplings", "method": {"name": "r²SCAN+U (U = 1 eV on Cr)", "program": "dft", "known_error": "In our tests on 74 crystals, none a known magnet or with a U, 83 quadrupole couplings lay typically 10% from the measured ones, but small ones can be far off, and in four salts with nearly degenerate d orbitals Fe's Mössbauer splittings were mostly 1.6 to 3 times too large."}, "notes": ["The gradients are for atoms at rest. Vzz is the tensor's principal value of largest size. A coupling is the size of eQVzz/h, for the isotope's tabulated quadrupole moment Q (Stone, IAEA, INDC(NDS)-0833, 2021). A site's number counts its element's sites in the structure's order.", "The gradients are those of the magnetic state, whose order, uneven filling of the orbitals or slight distortion can give a site a gradient or an asymmetry that the structure's symmetry forbids. Where it makes a site's atoms differ, the largest is given. An NQR line leaves out the hyperfine field of that order, which would split it.", "The remaining notes are on the crystal's structure and ground state.", "In our tests on five chlorides and bromides, the gap in r²SCAN with a U was up to 1.5 eV too narrow. We have tested no fluoride, whose gap may be several eV too narrow.", "r²SCAN+U can choose the wrong magnetic order, or give one to a crystal that really has none."], "caution": "The crystal's structure or ground state is in some doubt; see the notes after the results.", "values": {"sites": {"K": {"Vzz_1e21_V_per_m2": -0.85, "asymmetry": 0.29, "Vzz_axis": "along b", "isotope": "39K", "quadrupole_coupling_size_MHz": 1.24, "highest_NQR_line_MHz": 0.63}, "Cr1": {"Vzz_1e21_V_per_m2": -5.04, "asymmetry": 0.2, "isotope": "53Cr", "quadrupole_coupling_size_MHz": 18.3, "highest_NQR_line_MHz": 9.21}, "Cr2": {"Vzz_1e21_V_per_m2": -4.46, "asymmetry": 0.11, "isotope": "53Cr", "quadrupole_coupling_size_MHz": 16.2, "highest_NQR_line_MHz": 8.11}, "F1": {"Vzz_1e21_V_per_m2": 6.47, "asymmetry": 0.1}, "F2": {"Vzz_1e21_V_per_m2": 8.2, "asymmetry": 0.03}, "F3": {"Vzz_1e21_V_per_m2": 6.64, "asymmetry": 0.15}}}, "structure": {"cell": {"a": 7.893, "b": 8.657, "c": 5.813, "beta": 132.88}, "sites": [["K", "4g", 0, 0.2477, 0], ["Cr", "2c", 0, 0, 0.5], ["Cr", "2d", 0, 0.5, 0.5], ["F", "4h", 0, 0.2278, 0.5], ["F", "4i", 0.2071, 0, 0.4138], ["F", "4i", 0.3127, 0, 0.0447]], "relaxed_in": "r²SCAN+U (U = 1 eV on Cr)", "starting_structure": "a measured one from the Crystallography Open Database"}, "ground_state": {"method": "r²SCAN+U", "program": "dft", "energy_above_hull_meV_per_atom": 43, "magnetic_order": "antiferromagnetic"}, "notes_on_the_results": {"notes": ["The remaining notes are on the crystal's structure and ground state.", "The lowest calculated mixture of competing phases rests on the fitted energy of Cr, with which that metal's compounds are usually off by 0.1 eV for each of its atoms, and seldom by over 0.3. Alloys and other metal-rich compounds of Cr are left out in r²SCAN+U, and one of them might lower the mixture.", "The electrons with a U may settle in several states, and this is the lowest that a search found in this cell."]}, "run_times": {"this_property": ["r²SCAN+U single point with electric field gradients (20 atoms, 144 k-points, spin-polarised): 31 s on 16 vCPUs (AMD EPYC)."]}}